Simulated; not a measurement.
{"formula": "Li2GeF6", "space_group": "P4_2/mnm", "property": "Seebeck coefficient against doping and temperature", "of": {"carriers": "holes"}, "method": {"name": "Boltzmann equation at a constant relaxation time, on r²SCAN's bands with spin–orbit coupling", "program": "The DFT code and BoltzTraP2 26.3.1", "known_error": "In our only tests with gaps over 1 eV in r²SCAN, on three oxides and TiCoSb, whose gaps reach 2.2 eV, it fell short of all 14 measured coefficients, typically by a third. Our checks add no k-points between the lines that a note describes, so a value can occasionally be off by several times what they show, above all where many bands cross near an edge, as in a supercell."}, "notes": ["Each mass is that of one parabolic band with as many holes and the same conductivity or Seebeck coefficient.", "The values without an axis are for grains of all orientations side by side.", "While one sign of carrier conducts, the coefficient depends on how the relaxation time changes with energy, and not on its length. The second set of values has scattering in proportion to the density of states, which in doped crystals missed measurements by more, nearly always falling short, and sometimes had the wrong sign.", "Doping only moves the Fermi level in the static crystal's bands, which is crude at 10²¹ per cm³. Phonon drag and polarons are left out, and whether the crystal can be so doped or so heated isn't calculated.", "The remaining notes are on the crystal's structure and ground state.", "The gap of a halide in r²SCAN is typically 25 to 35% too narrow, by our tests."], "caution": "Some of these results are doubtful; see the notes after them.", "structure": {"cell": {"a": 4.558, "c": 8.756}, "sites": [["Li", "4e", 0, 0, 0.3384], ["Ge", "2a", 0, 0, 0], ["F", "4f", 0.2805, 0.2805, 0], ["F", "8j", 0.3096, 0.3096, 0.3493]], "relaxed_in": "r²SCAN", "starting_structure": "a calculated one from the Materials Project"}, "values": {"net_doping_per_cm3": [1e+18, 1e+19, 1e+20, 1e+21], "seebeck_coefficient_microvolt_per_K": {"300 K": [658, 460, 266, 102], "600 K": [757, 559, 362, 179], "900 K": [815, 617, 419, 228]}, "seebeck_coefficient_with_scattering_by_density_of_states_microvolt_per_K": {"300 K": [600, 402, 209, 47], "600 K": [689, 491, 294, 110], "900 K": [747, 548, 351, 159]}, "seebeck_coefficient_by_axis_microvolt_per_K": {"a": {"300 K": [661, 463, 269, 108], "600 K": [763, 564, 368, 184], "900 K": [821, 623, 425, 233]}, "c": {"300 K": [651, 453, 258, 87], "600 K": [741, 543, 346, 161], "900 K": [795, 597, 399, 207]}}, "conductivity_over_relaxation_time_1e18_per_ohm_m_s": {"300 K": [0.0068, 0.068, 0.66, 5.5], "600 K": [0.005, 0.05, 0.49, 4.3], "900 K": [0.0036, 0.036, 0.36, 3.3]}, "conductivity_over_relaxation_time_by_axis_1e18_per_ohm_m_s": {"a": {"300 K": [0.0074, 0.074, 0.72, 6.2], "600 K": [0.0056, 0.056, 0.56, 5.0], "900 K": [0.0042, 0.042, 0.42, 3.8]}, "c": {"300 K": [0.0055, 0.055, 0.54, 4.1], "600 K": [0.0037, 0.037, 0.36, 3.0], "900 K": [0.0025, 0.025, 0.24, 2.2]}}, "fermi_level_below_the_valence_band_top_eV": {"300 K": [-0.13, -0.07, -0.01, 0.08], "600 K": [-0.33, -0.22, -0.09, 0.04], "900 K": [-0.57, -0.39, -0.21, -0.02]}, "conductivity_mass_in_electron_masses": {"300 K": [4.2, 4.2, 4.2, 5.1], "600 K": [5.6, 5.6, 5.7, 6.5], "900 K": [7.8, 7.8, 7.9, 8.6]}, "seebeck_mass_in_electron_masses": {"300 K": [3.6, 3.6, 3.6, 3.7], "600 K": [3.9, 3.9, 3.9, 4.0], "900 K": [4.0, 4.0, 4.0, 4.0]}, "highest_power_factor_over_relaxation_time_1e10_W_per_m_K2_s": {"300 K": 6.4, "600 K": 14, "900 K": 17}, "doping_at_that_power_factor_per_cm3": {"300 K": 5e+20, "600 K": 1e+21, "900 K": 1e+21}, "seebeck_coefficient_at_that_power_factor_microvolt_per_K": {"300 K": 150, "600 K": 179, "900 K": 228}, "gap_of_these_bands_eV": 7.25}, "ground_state": {"method": "r²SCAN", "program": "dft", "energy_above_hull_meV_per_atom": 0, "magnetic_order": "none"}, "notes_on_the_results": {"notes": ["The bands have a gap of 7.25 eV, against a gap of 7.25 eV without spin–orbit coupling.", "Within 0.3 eV of their top, the valence bands have maxima at Γ (one valley).", "The sums count the calculated bands' states within 1.2 eV of the band edges, with BoltzTraP2's limit on the Fermi function's argument (fd._FD_XMAX) set to 60. For the second set, our script finds the mean squared velocity at each energy in bins of 0.005 meV, on up to eight randomly shifted k-meshes.", "BoltzTraP2 interpolated the bands from 167 k-points that symmetry leaves distinct, and misses further points near the edges by about 1 meV. The crystal's lattice planes lie up to 8.8 Å apart, so each k-point near a band edge was put on a line of 12 across the zone, at right angles to those planes. As a check, the sums were repeated with lines of half as many, and with a Fourier series that is smoother from one line to the next, each time with other random shifts. That changes the given tables of Seebeck coefficients and conductivities by 5% or less, with a coefficient's size taken as at least 86 μV/K and at most 500.", "The highest power factor is sought among the dopings of 10¹⁷ to 10²¹ per cm³ that give the coefficient the carriers' own sign, and leave the Fermi level within 0.5 eV of the gap. At 600 and 900 K it is still rising at one of those limits."]}, "run_times": {"this_property": ["r²SCAN+SOC single point with band energies, 3 runs (18 atoms, 75 k-points): from 7 s (bands at 3 k-points) to 16 s (bands at 43 k-points) on 16 vCPUs (Intel Xeon), summing to 32 s.", "r²SCAN+SOC single point with band energies (18 atoms, 75 k-points, bands at 117 k-points): 57 s on 16 vCPUs (Intel Xeon).", "BoltzTraP2, band interpolation and Boltzmann transport, 3 runs (18 atoms, 16 bands): from 36 s (97 irreducible k-points) to 50 s (167 irreducible k-points) on 4 vCPUs (Intel Xeon), summing to 2.2 min.", "BoltzTraP2, band interpolation and search for valleys (18 atoms, 16 bands, 56 irreducible k-points): 2 s on 4 vCPUs (Intel Xeon).", "Together these used 33 vCPU-minutes."]}}